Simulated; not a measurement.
{"formula": "WMo3", "space_group": "P4/mmm", "property": "surface energy and work function", "of": {"face": "(1 1 0)", "termination": "WMo3, with WMo3 at 2.23 Å beneath it as cut"}, "method": {"name": "r²SCAN on a slab", "program": "dft", "known_error": "In our r²SCAN tests, work functions were 0.2 eV too low on average and up to 0.7 (37 faces of 16 crystals), and five elements' mean surface energies within 21% of measurement; compounds' are untested."}, "notes": ["The surface stress is rough: in our test on one face of a metal, it went from 0.8 to 1.9 N/m with the mesh and the thickness.", "The cut breaks 35.5 Mo–Mo (2.73 to 3.16 Å), 14.2 W–Mo (2.73 Å) and 7.1 W–W (3.16 Å) bonds per nm², for the two new faces together.", "The slab is bare and stoichiometric. A learned potential (PET-OMat) chose its cut and starting positions, from which r²SCAN relaxed it. A reconstruction may have been missed, and no other thickness was tried.", "The values leave out spin–orbit coupling."], "structure": {"cell": {"a": 3.155, "c": 6.31}, "sites": [["W", "1a", 0, 0, 0], ["Mo", "1b", 0, 0, 0.5], ["Mo", "2h", 0.5, 0.5, 0.2506]], "relaxed_in": "r²SCAN", "starting_structure": "a calculated one from the Alexandria database", "slab": {"atoms": 28, "thickness_A": 15.6, "surface_cell": {"a": 4.46, "b": 6.31, "gamma": 90.0}}}, "values": {"surface_energy_J_per_m2": 3.14, "work_function_eV": 4.63, "tensile_surface_stress_averaged_over_directions_N_per_m": 3.5, "outer_atoms_move_out_from_slab_middle_A": {"W": -0.12, "Mo": -0.08}}, "ground_state": {"method": "r²SCAN", "program": "dft", "energy_above_hull_meV_per_atom": 3, "magnetic_order": "none"}, "run_times": {"this_property": ["The learned potential PET-OMat, first guess at the structure, which DFT may not use (4 atoms): 10 s on 4 vCPUs (AMD EPYC).", "The learned potential PET-OMat, screening and relaxations of candidate slabs, 4 runs (at most 112 atoms): from 20 s (1 face) to 72 s (14 faces) on 16 vCPUs, summing to 2.5 min.", "r²SCAN relaxation in a fixed cell, 4 runs (cell with vacuum): from 12 s (16 atoms, 81 k-points, 6 steps) to 59 s (40 atoms, 36 k-points, 5 steps) on 16 vCPUs, summing to 1.9 min.", "r²SCAN relaxation in a fixed cell (8 atoms, 144 k-points, cell with vacuum, 4 steps): 36 s on 4 vCPUs (Intel Xeon).", "r²SCAN single point, 3 runs (cell with vacuum): from 25 s (20 atoms, 162 k-points) to 43 s (28 atoms, 117 k-points) on 16 vCPUs, summing to 1.8 min.", "r²SCAN single point, 7 runs: from 34 s (4 atoms, 3,564 k-points) to 90 s (8 atoms, 1,890 k-points) on 4 vCPUs (Intel Xeon), summing to 6.8 min.", "Together these used 2.2 vCPU-hours.", "These runs were for 5 cuts of its faces together."]}}